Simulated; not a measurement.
{"property": "hyperfine couplings of a paramagnetic defect, as ESR and ENDOR would see them", "host": "orthorhombic Si₂N₂O", "formula": "Si2N2O", "defect": "Mn on a site of Si", "symbol": "Mn_Si", "charge": 0, "spin_S": "3/2", "method": "Every coupling is calculated by DFT, and not measured, in the plane-wave PAW program VASP 6.6.1 (a patched build), with the tensors as in Szász, Hornos, Marsman and Gali (Phys. Rev. B 88, 075202). Each is under its method's name: the screened hybrid HSE06; DD-PBE0, an unscreened hybrid with a share of 1/ε∞ = 0.311 of exact exchange (with ε∞ from r²SCAN in our DFT code); the meta-GGA r²SCAN; or the GGA PBEsol. With less exact exchange a trapped carrier tends to spread further. The cell has 160 sites, on r²SCAN's lattice from our DFT code, with the Γ point alone, a cutoff of 400 eV and the PAW files Mn_pv, N, O and Si_GW. The starting structure and the spin came from an earlier search over sites, shapes and spins, in r²SCAN and HSE06 in our DFT code. HSE06 relaxed it at that spin, aiming at forces under 0.05 eV/Å. Each method was then made self-consistent at that one structure and spin, from HSE06's orbitals. The contact term includes VASP's perturbative term for the core's polarisation at Mn, N and O, which VASP finds with a GGA's potential in every method. It leaves out the frozen core's polarisation at Si. No zero-field splitting is given, since this method can't give one for spins on heavier atoms or on separate anions. The calculation is scalar-relativistic, with no spin–orbit coupling, and so has no g shift and no orbital term. It has no vibrations either. Nuclear spins, moments and abundances are from EasySpin's table, after Stone (IAEA INDC(NDS)-0658 and 0650).", "lab_check": "For transition-metal guests' own nuclei, the method missed its check against 28 measured couplings: HSE06's median error in a coupling's size was 39%, with 8 within 30%. DD-PBE0's was 39%, r²SCAN's 51% and PBEsol's 48%. Even the 16 d³ and d⁵ ions of V to Fe, which have little orbital moment, were all too small in size in HSE06, by 30 to 57%. The 5 d⁷ and d⁸ ions of Co, Ni and Cu, whose orbital term is left out, were all too large, by 15 to 216%. For nuclei other than transition-metal guests' own, the method passed its check against 73 measured couplings of 45 centres: HSE06's median error in a coupling's size was 7%, with 65 within 30%. DD-PBE0's was 7%, r²SCAN's 10% and PBEsol's 19%. HSE06's median error in 16 measured quadrupole couplings' sizes was 8%, and 58 of 71 centres had the point group of their source's model. Signs weren't checked, and many of the measured values were read from abstracts or from others' tables. Another 8 measured centres have no finished calculation.", "known_error": "In tests in HSE06 on a few centres, the largest coupling of the atom with the most spin changed by up to 7% in a cell twice as large (5 centres, in SiC, AlN, Si₃N₄ and HfO₂), by up to 3% with a higher cutoff and finer grids (9 centres), and by under 1% when relaxed further (10). In the first two of those tests, weaker couplings changed by up to 11% and 6%. All of those were at the Γ point. For five more centres in smaller cells of InGaZnO₄, In₂O₃ and ZnO, three of them at a mean-value point, the higher cutoff and finer grids changed none by over 4%. In narrower gaps the spin reaches further, and the errors are larger: for Se⁺ in Si, in PBEsol, 512 sites on a mesh changed the nearest Si's coupling by about 20%, and a weaker one by over a factor of two. Each PAW file was tested on a few small radicals or free ions, against all-electron X2C in PySCF in the same functional, with the coupling's operator by our own code. Each isotope below has VASP's error in a for the worst test with s-like spin, and for the worst with pure p or d spin, whose a comes from polarisation alone, where there was such a test. Those errors are percentages of the all-electron HSE06 value, and a positive one lies on the side away from zero. With p or d spin, much of r²SCAN's and PBEsol's difference from HSE06 in a is this error in the core's treatment, so b and the atoms' spins compare the functionals more fairly. The field gradients weren't tested in that way. Quadrupole couplings of B, Zn, Ga, Ge and In may be somewhat off. Searching 47 defects again, with three times the random moves, found a state that was over 0.1 eV lower at 5 of their 154 stable charges (3%), all in oxides.", "definitions": "Couplings are for H = S·A·I, with the state's whole spin S, and include the sign of the isotope's magnetic moment. The isotropic part a is the contact term. The axial part b is half of the dipolar principal value of largest size, so an axial tensor has a + 2b along its axis and a − b across it. At g = 2, 28.0 MHz splits a line by 1 mT. Vzz is the electric field gradient's principal value of largest size, and η is |Vxx − Vyy|/|Vzz|. In the methods other than HSE06, b and Vzz are from the principal values whose axes lie nearest to HSE06's. An atom's spin is the net spin, in electrons, of all the space that is nearer to it than to any other atom, so a vacancy's is shared among its neighbours. The parts by angular momentum are those within its PAW sphere, which misses much of a diffuse orbital and can take in some of a neighbour's. Places are in Å from the defect's middle. They and the axes are in the Cartesian frame of the primitive cell below. A small v is a vacancy.", "notes": ["Spin lies in the d shell of Mn. Except in high-spin d⁵ and octahedral d³, the missing orbital term can change its couplings by up to a factor of three, or even their sign."], "structure_in_HSE06": {"in_words": "One Mn lies on a 4-fold site of Si, with 1 O at 1.77 Å and 3 N at 1.81 to 1.84 Å.", "atoms_as_element_x_y_z_spin": ["Mn 0.00 0.00 0.00 2.85", "O 1.63 0.42 0.54 0.08", "N -0.47 -1.57 0.77 -0.04", "N -1.08 1.24 0.79 -0.01", "N -0.57 -0.22 -1.73 0.05"]}, "spin_on_all_atoms_by_element": {"HSE06": {"Mn": 2.85, "N": 0.0, "O": 0.09, "Si": 0.06}, "DD-PBE0": {"Mn": 2.91, "N": -0.06, "O": 0.09, "Si": 0.06}, "r²SCAN": {"Mn": 2.69, "N": 0.12, "O": 0.11, "Si": 0.08}, "PBEsol": {"Mn": 2.56, "N": 0.22, "O": 0.12, "Si": 0.1}}, "isotopes": {"⁵⁵Mn": {"I": "5/2", "γ/2π_MHz/T": 10.529, "Q_barn": 0.33, "natural_abundance_percent": 100.0, "tests_on_radicals": {"with pure d spin": {"all_electron_a_in_HSE06_MHz": -291, "VASP's_error_percent": {"HSE06": -9, "r²SCAN": 13, "PBEsol": 0}}}}, "¹⁷O": {"I": "5/2", "γ/2π_MHz/T": -5.774, "Q_barn": -0.0256, "natural_abundance_percent": 0.038, "tests_on_radicals": {"with s-like spin": {"all_electron_a_in_HSE06_MHz": -275, "VASP's_error_percent": {"HSE06": 3, "r²SCAN": 15, "PBEsol": 6}}, "with pure p spin": {"all_electron_a_in_HSE06_MHz": -58.8, "VASP's_error_percent": {"HSE06": 5, "r²SCAN": 69, "PBEsol": 19}}, "VASP's_error_in_b_in_HSE06_percent": 2}}, "²⁹Si": {"I": "1/2", "γ/2π_MHz/T": -8.465, "natural_abundance_percent": 4.6832, "tests_on_radicals": {"with s-like spin": {"all_electron_a_in_HSE06_MHz": -416, "VASP's_error_percent": {"HSE06": 1, "r²SCAN": -5, "PBEsol": 2}}, "with pure p spin": {"all_electron_a_in_HSE06_MHz": -145, "VASP's_error_percent": {"HSE06": 3, "r²SCAN": -15, "PBEsol": 8}}, "VASP's_error_in_b_in_HSE06_percent": -1}}, "¹⁴N": {"I": "1", "γ/2π_MHz/T": 3.078, "Q_barn": 0.02044, "natural_abundance_percent": 99.632, "tests_on_radicals": {"with s-like spin": {"all_electron_a_in_HSE06_MHz": 127, "VASP's_error_percent": {"HSE06": 2, "r²SCAN": 13, "PBEsol": 5}}, "with pure p spin": {"all_electron_a_in_HSE06_MHz": 26.2, "VASP's_error_percent": {"HSE06": 6, "r²SCAN": 67, "PBEsol": 22}}, "VASP's_error_in_b_in_HSE06_percent": 3}}}, "about_the_shells": "No symmetry was imposed on the runs. The approximate point group has those of the crystal's operations that keep the nearby atoms within 0.07 Å (0.2 Å in a flexible network, if its bonds match), and the main spins and their couplings within 15%, in HSE06 or on a mesh if one was run. Spins and tensors are averaged over it, since the supercell and its k-point often have less symmetry than the defect. Where they split like nuclei by more than that, the group found is too low. A shell is the nuclei of one element that lie about as far from the defect's middle and whose principal values match within about 5% of the largest, by symmetry or by chance. Its values are their mean, and its place, neighbours and axis are those of one of them. Only the defect's own atoms, those with the most spin and the most strongly coupled are given, and none that lies nearly as close to the defect's image in the next cell. The values are for one frozen structure, whose spin can be gathered on fewer atoms than ESR finds. A real centre that hops or tunnels between like distortions shows their average, and one on another of the host's sites may differ.", "approximate_point_group": "C1", "shells": [{"nucleus": "⁵⁵Mn", "count": 1, "role": "the defect's own and the one with the most spin in HSE06", "place_Å": "0.00 0.00 0.00", "neighbours": "1 O at 1.77 Å and 3 N at 1.81 to 1.84 Å", "spin_on_each_atom": {"HSE06": 2.85, "DD-PBE0": 2.912, "r²SCAN": 2.695, "PBEsol": 2.557}, "spin_in_its_sphere_in_HSE06": {"s": 0.016, "p": 0.031, "d": 2.776}, "isotropic_a_MHz": {"HSE06": -99.7, "DD-PBE0": -103, "r²SCAN": -79.8, "PBEsol": -89.5}, "core's_part_of_a_in_HSE06_MHz": -233, "axial_b_MHz": {"HSE06": -20.4, "DD-PBE0": -20.4, "r²SCAN": -18.6, "PBEsol": -20.8}, "principal_values_in_HSE06_MHz": [-140, -96.0, -62.7], "quadrupole_coupling_eQVzz/h_MHz": {"HSE06": -74.5, "DD-PBE0": -75.2, "r²SCAN": -72.8, "PBEsol": -72.6}, "η_in_HSE06": 0.99}, {"nucleus": "¹⁷O", "count": 1, "place_Å": "1.63 0.42 0.54", "from_the_nearest_atom_with_the_most_spin_Å": 1.77, "neighbours": "1 Si at 1.62 Å and 1 Mn at 1.77 Å", "spin_on_each_atom": {"HSE06": 0.084, "DD-PBE0": 0.08, "r²SCAN": 0.098, "PBEsol": 0.106}, "spin_in_its_sphere_in_HSE06": {"s": 0.002, "p": 0.053}, "isotropic_a_MHz": {"HSE06": -6.37, "DD-PBE0": -6.73, "r²SCAN": -8.58, "PBEsol": -3.21}, "core's_part_of_a_in_HSE06_MHz": 3.35, "axial_b_MHz": {"HSE06": -4.57, "DD-PBE0": -4.56, "r²SCAN": -4.68, "PBEsol": -4.33}, "principal_values_in_HSE06_MHz": [-15.5, -3.72, 0.12], "axis_of_b_in_HSE06": "0.53 0.27 0.81", "quadrupole_coupling_eQVzz/h_MHz": {"HSE06": -3.67, "DD-PBE0": -3.71, "r²SCAN": -3.4, "PBEsol": -3.37}, "η_in_HSE06": 0.3}, {"nucleus": "²⁹Si", "count": 1, "place_Å": "-1.42 -2.79 -0.01", "from_the_nearest_atom_with_the_most_spin_Å": 3.13, "neighbours": "1 O at 1.62 Å and 3 N at 1.72 to 1.73 Å", "spin_on_each_atom": {"HSE06": 0.01, "DD-PBE0": 0.01, "r²SCAN": 0.012, "PBEsol": 0.014}, "spin_in_its_sphere_in_HSE06": {"s": 0.003, "p": 0.005, "d": 0.002}, "isotropic_a_MHz": {"HSE06": -7.99, "DD-PBE0": -7.82, "r²SCAN": -9.13, "PBEsol": -10.0}, "axial_b_MHz": {"HSE06": -0.83, "DD-PBE0": -0.82, "r²SCAN": -0.88, "PBEsol": -0.91}, "principal_values_in_HSE06_MHz": [-9.65, -7.27, -7.04], "axis_of_b_in_HSE06": "0.46 0.86 0.20"}, {"nucleus": "¹⁴N", "count": 1, "place_Å": "-1.08 1.24 0.79", "from_the_nearest_atom_with_the_most_spin_Å": 1.82, "neighbours": "2 Si at 1.71 to 1.72 Å and 1 Mn at 1.82 Å", "spin_on_each_atom": {"HSE06": -0.005, "DD-PBE0": -0.022, "r²SCAN": 0.034, "PBEsol": 0.066}, "spin_in_its_sphere_in_HSE06": {"s": -0.006, "p": -0.02}, "isotropic_a_MHz": {"HSE06": -5.59, "DD-PBE0": -6.34, "r²SCAN": -3.0, "PBEsol": -3.16}, "core's_part_of_a_in_HSE06_MHz": 0.21, "axial_b_MHz": {"HSE06": -1.67, "DD-PBE0": -1.82, "r²SCAN": -1.32, "PBEsol": -1.15}, "principal_values_in_HSE06_MHz": [-8.94, -5.44, -2.39], "quadrupole_coupling_eQVzz/h_MHz": {"HSE06": -2.62, "DD-PBE0": -2.71, "r²SCAN": -2.39, "PBEsol": -2.12}, "η_in_HSE06": 0.64}, {"nucleus": "²⁹Si", "count": 1, "place_Å": "-0.09 -1.68 2.45", "from_the_nearest_atom_with_the_most_spin_Å": 2.97, "neighbours": "1 O at 1.62 Å and 3 N at 1.72 to 1.73 Å", "spin_on_each_atom": {"HSE06": 0.007, "DD-PBE0": 0.006, "r²SCAN": 0.009, "PBEsol": 0.011}, "spin_in_its_sphere_in_HSE06": {"s": 0.002, "p": 0.004, "d": 0.001}, "isotropic_a_MHz": {"HSE06": -7.08, "DD-PBE0": -6.92, "r²SCAN": -8.24, "PBEsol": -8.93}, "axial_b_MHz": {"HSE06": -0.87, "DD-PBE0": -0.87, "r²SCAN": -0.87, "PBEsol": -0.88}, "principal_values_in_HSE06_MHz": [-8.82, -6.36, -6.07], "axis_of_b_in_HSE06": "0.09 -0.44 0.89"}, {"nucleus": "¹⁴N", "count": 1, "place_Å": "-0.47 -1.57 0.77", "from_the_nearest_atom_with_the_most_spin_Å": 1.81, "neighbours": "2 Si at 1.73 Å and 1 Mn at 1.81 Å", "spin_on_each_atom": {"HSE06": -0.042, "DD-PBE0": -0.059, "r²SCAN": 0.001, "PBEsol": 0.026}, "spin_in_its_sphere_in_HSE06": {"s": -0.006, "p": -0.048}, "isotropic_a_MHz": {"HSE06": -4.92, "DD-PBE0": -5.61, "r²SCAN": -2.74, "PBEsol": -3.03}, "core's_part_of_a_in_HSE06_MHz": 1.0, "axial_b_MHz": {"HSE06": -1.77, "DD-PBE0": -1.96, "r²SCAN": -1.37, "PBEsol": -1.15}, "principal_values_in_HSE06_MHz": [-8.47, -3.78, -2.52], "axis_of_b_in_HSE06": "-0.17 0.93 -0.32", "quadrupole_coupling_eQVzz/h_MHz": {"HSE06": -1.99, "DD-PBE0": -2.08, "r²SCAN": -1.76, "PBEsol": -1.5}, "η_in_HSE06": 0.74}, {"nucleus": "²⁹Si", "count": 1, "place_Å": "-1.44 1.07 -2.44", "from_the_nearest_atom_with_the_most_spin_Å": 3.02, "neighbours": "1 O at 1.62 Å and 3 N at 1.70 to 1.73 Å", "spin_on_each_atom": {"HSE06": 0.012, "DD-PBE0": 0.011, "r²SCAN": 0.014, "PBEsol": 0.017}, "spin_in_its_sphere_in_HSE06": {"s": 0.002, "p": 0.005, "d": 0.003}, "isotropic_a_MHz": {"HSE06": -6.66, "DD-PBE0": -6.46, "r²SCAN": -7.47, "PBEsol": -8.12}, "axial_b_MHz": {"HSE06": -0.75, "DD-PBE0": -0.74, "r²SCAN": -0.76, "PBEsol": -0.78}, "principal_values_in_HSE06_MHz": [-8.15, -6.25, -5.56], "axis_of_b_in_HSE06": "-0.49 0.62 -0.61"}, {"nucleus": "²⁹Si", "count": 1, "place_Å": "-1.41 1.07 2.46", "from_the_nearest_atom_with_the_most_spin_Å": 3.03, "neighbours": "1 O at 1.62 Å and 3 N at 1.71 to 1.73 Å", "spin_on_each_atom": {"HSE06": 0.009, "DD-PBE0": 0.008, "r²SCAN": 0.01, "PBEsol": 0.013}, "spin_in_its_sphere_in_HSE06": {"s": 0.002, "p": 0.004, "d": 0.002}, "isotropic_a_MHz": {"HSE06": -5.68, "DD-PBE0": -5.58, "r²SCAN": -6.53, "PBEsol": -7.0}, "axial_b_MHz": {"HSE06": -0.89, "DD-PBE0": -0.89, "r²SCAN": -0.9, "PBEsol": -0.93}, "principal_values_in_HSE06_MHz": [-7.46, -4.99, -4.6], "axis_of_b_in_HSE06": "-0.49 0.21 0.85"}], "agreement_between_methods": {"about": "Each is against HSE06. The overlap is 1 − Σ|s − s′|/Σ(|s| + |s′|) over all atoms, and is 1 where their spins are the same. The counts and the mean are over the shells above that have a principal value of 5 MHz or more in HSE06, and the mean is of the changes' sizes, in the principal value whose axis lies nearest to that of HSE06's largest.", "DD-PBE0": {"overlap_of_the_atoms'_spins": 0.98, "shells_with_the_same_sign_of_a": "8 of 8", "same_strongest_shell": true, "mean_change_in_the_largest_principal_value_percent": 5}, "r²SCAN": {"overlap_of_the_atoms'_spins": 0.95, "shells_with_the_same_sign_of_a": "8 of 8", "same_strongest_shell": true, "mean_change_in_the_largest_principal_value_percent": 19}, "PBEsol": {"overlap_of_the_atoms'_spins": 0.9, "shells_with_the_same_sign_of_a": "8 of 8", "same_strongest_shell": true, "mean_change_in_the_largest_principal_value_percent": 23}}, "host_crystal": {"space_group": "Cmc2_1", "primitive_cell_Å": ["0.0000 0.0000 4.8559", "4.4423 2.7505 0.0000", "-4.4423 2.7505 0.0000"], "supercell_matrix": [[-2, 2, 1], [-2, -2, -1], [0, -2, 1]], "nearest_image_Å": 13.5}, "run_times": ["a rough start in PBEsol or PBEsol+U, an HSE06 relaxation, and the couplings in HSE06 and then in the three other methods, in VASP (160 atoms): 7,911 s on 16 vCPUs (AMD EPYC)."]}